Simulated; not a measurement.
{"formula": "Sr2Pt4ZnAl3", "space_group": "P-4m2", "property": "orbital make-up of the electronic states", "method": {"name": "r²SCAN, with Löwdin's projections of the states", "program": "our DFT code", "known_error": "In our tests on 61 crystals, our DFT code and VASP agreed within 0.05 eV on a centre and 1 point on a share nine times in ten, but another choice of orbitals often changes a share by 10 to 60% of itself, and typically moves a centre by 0.1 eV, or by 0.3 for an early metal's d and 0.7 for a metal's p."}, "notes": ["Our DFT code projects the states on free atoms' orbitals, made orthogonal by Löwdin's method, and our own script averages over energy, so counts and shares are approximate.", "A shell's centre is the mean energy of the middle 80% of its filled states, over all its element's atoms, and its marks are the means around their 10% and 90% points. Its count includes its share of the bonds, so a formally empty shell has one too.", "In our tests against measurement (in arXiv:1505.05245 and arXiv:2007.11150), r²SCAN put the d states of Zn and Cd 1.6 to 3.2 eV too high.", "Energies are from the Fermi level, and states are counted down to −12 eV, or −17 for Zn 3d and Al 3p. A shell may have gaps between its marks, so its centre is a mean and needn't be a level. Weight in a distant band can pull a mark far out, and the centre too.", "Densities of states are of both spins, and are converged to about 5%, except beside narrow peaks and in dips. Those at the Fermi level are averaged over about 0.1 eV, so beside a steep edge they take in its tail.", "The rest of the states lies in shells that aren't named, such as most elements' outer s, or in no orbital, as between the atoms. Most metals' empty p shells aren't projected on, so their neighbours' counts and shares take in part of that weight.", "The empty d shell of Sr is projected on for the shares, and not for the counts.", "The d shell of Sr is wide enough to take in part of the neighbours' states, so its weight at the Fermi level can be too high.", "These states are calculated without spin–orbit coupling, which would split Pt 5d."], "values": {"filled_shells": {"Pt 5d": {"electrons_per_atom": 9.2, "centre_eV": -3.64, "lower_mark_eV": -5.2, "upper_mark_eV": -2.4}, "Zn 3d": {"electrons_per_atom": 10.0, "centre_eV": -7.37, "lower_mark_eV": -7.5, "upper_mark_eV": -6.8}, "Al 3p": {"electrons_per_atom": 2.3, "centre_eV": -3.36, "lower_mark_eV": -6.3, "upper_mark_eV": -0.4}}, "states_at_the_fermi_level_per_eV_per_atom": 0.4, "mean_states_per_eV_per_atom_in_ranges_from_the_fermi_level": {"−1.5 to 0 eV": 0.32, "−0.3 to 0 eV": 0.41, "0 to 0.3 eV": 0.45, "0 to 1.5 eV": 0.46}, "shares_at_the_fermi_level_percent": {"Al 3p": 35, "Pt 5d": 25, "Sr 4d": 17, "the rest": 23}, "states_at_the_fermi_level_per_eV_per_atom_of_its_element": {"Sr 4d": 0.34, "Pt 5d": 0.25, "Zn 3d": 0.009, "Al 3p": 0.46}}, "structure": {"cell": {"a": 4.414, "c": 10.097}, "sites": [["Sr", "2g", 0, 0.5, 0.2483], ["Pt", "1a", 0, 0, 0], ["Pt", "1b", 0.5, 0.5, 0], ["Pt", "2g", 0, 0.5, 0.6308], ["Zn", "1c", 0.5, 0.5, 0.5], ["Al", "1d", 0, 0, 0.5], ["Al", "2g", 0, 0.5, 0.8802]], "relaxed_in": "r²SCAN", "starting_structure": "a calculated one from the Alexandria database"}, "ground_state": {"method": "r²SCAN", "program": "our DFT code", "energy_above_hull_meV_per_atom": 1, "magnetic_order": "none"}, "notes_on_the_results": {"notes": ["Within 1.5 eV of the Fermi level the density of states, per eV and atom and averaged over about 0.1 eV, is highest (0.54) at +0.65 eV. Within 1.5 eV of the Fermi level it is lowest (0.23) at −1.10 eV."]}, "run_times": {"this_property": ["Our DFT code, r²SCAN single point with density of states, 2 runs (10 atoms, 256 k-points, 1,575-point k-mesh for the density of states): 31 to 32 s each on 16 vCPUs (AMD EPYC).", "Of these, the runs added for the analysis of the shells (methods run: r²SCAN) used 8.5 vCPU-minutes.", "Of these, the runs added for the analysis of the Fermi level (methods run: r²SCAN) used 8.3 vCPU-minutes.", "A calculation may also rest on runs that weren't added for it."]}}